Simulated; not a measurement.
{"material": "amorphous Al₄₉Y₂₉Hf₂₂ oxide", "family": "amorphous high-κ oxides", "design": {"base": "Al", "second": "Y", "second_percent": 29, "third": "Hf", "third_percent": 22, "fourth": null, "fourth_percent": 0, "nitrogen": 0}, "nominal_atomic_percent": {"Al": 18.77, "Hf": 8.43, "O": 61.69, "Y": 11.11}, "method": "One cell of this glass, which learned potentials quenched from the melt and DFT then relaxed. One cell's values scatter about the glass's. Springs kept the hot anions from pairing. So fast a quench leaves more disorder than a real glass has, and the composition may really crystallise or unmix. VASP then calculated the cells in r²SCAN+rVV10 at one k-point, without spin. A cell counts as relaxed if no force is over 0.15 eV/Å. A learned potential proposes how the ions follow a strain or a field, and directions in which it slides are pinned. That can leave one cell's modulus a fifth too high. The moduli are Voigt's averages, an upper bound. Neighbours are counted within 1.32 times the cation's usual distance to its three nearest anions, and their means are over the cations. The mean bond length averages each kind of bond's median. The formation energy is from the elements' crystals and molecules, whose runs had their own cutoff and k-meshes, with no correction. The electrons' responses are plain r²SCAN's. The spectrum is of independent electrons on a finer mesh, with the empty bands raised by HSE06's shift. Tauc's line is fitted where α is 30,000 to 200,000 per cm, and no gap is given where it ends well below the cells' lowest transitions. The index is at 633 nm, from ε∞ in a finite field, with that spectrum's dispersion.", "check_against_measurements": {"summary": "Against measurements on dense films and bulk glasses of oxides and oxynitrides, this method's mean error, and its root-mean-square error in a change, were: density 1% low and 5% (45 cases); Young's modulus 18% low and 21% (29 cases); index 1% high and 3% (34 cases); dielectric constant κ 3% low and 37% (76 cases); Tauc gap 13% low and 23% (31 cases, and 1 with no value). Over amorphous materials of all sorts, they were 1% high and 2% for 50 bond lengths, and 1% high and 13% for 53 coordination numbers. No formation energy or thermal conductivity was compared.", "properties": {"density": {"bar": "met", "least_change_taken_as_resolved": "12%"}, "Young's modulus": {"bar": "missed, with an error in a change of 21% (23% among films), against a bar of 11% and 64% for predicting no change", "least_change_taken_as_resolved": "26%"}, "refractive index": {"bar": "missed, with an error in a change of 4.1% among films, against a bar of 3.5% and 19% for predicting no change", "least_change_taken_as_resolved": "7%"}, "dielectric constant κ": {"bar": "missed, with an error in a change of 37% (45% among films), against a bar of 15% and 90% for predicting no change", "least_change_taken_as_resolved": "57%"}, "Tauc gap": {"bar": "missed, with an error in a change of 23%, against a bar of 9% and 39% for predicting no change", "least_change_taken_as_resolved": "26%"}, "mean bond length": {"bar": "missed, with an error in a change of 2.7% among films, against a bar of 2% and 22% for predicting no change", "least_change_taken_as_resolved": "4%"}, "mean coordination number": {"bar": "missed, with an error in a change of 13% (15% among films), against a bar of 10% and 69% for predicting no change", "least_change_taken_as_resolved": "17%"}}}, "atoms_in_the_cell": {"Al": 18, "Hf": 8, "O": 61, "Y": 12}, "density_g_per_cm3": 5.351, "youngs_modulus_gpa": 123.219, "mean_coordination": 5.368, "mean_bond_length_angstrom": 2.052, "formation_energy_ev_per_atom": -3.564, "bulk_modulus_gpa": 98.607, "shear_modulus_gpa": 47.695, "failures": [], "structure_from_the_learned_potential": {"cubic_cell_side_angstrom": 10.726, "positions_angstrom": {"Al": [[1.807, 10.435, 5.964], [9.769, 9.673, 1.435], [4.122, 2.772, 9.386], [6.628, 9.774, 0.737], [0.006, 1.122, 10.7], [9.758, 1.838, 4.801], [1.815, 8.501, 0.615], [8.364, 0.376, 9.318], [8.188, 6.606, 9.48], [0.692, 2.604, 7.18], [10.035, 6.638, 0.999], [6.548, 3.584, 0.821], [2.051, 3.135, 0.965], [9.875, 10.199, 6.293], [4.778, 1.65, 1.406], [1.153, 5.24, 5.838], [10.554, 9.008, 8.994], [5.603, 0.061, 8.957]], "Hf": [[2.523, 10.497, 8.722], [7.912, 9.6, 3.88], [9.669, 3.801, 9.933], [6.781, 6.443, 1.905], [4.712, 7.53, 9.99], [6.006, 7.02, 4.773], [4.976, 10.251, 5.411], [6.399, 3.297, 4.202]], "O": [[0.086, 8.197, 0.95], [3.052, 1.875, 1.768], [4.345, 9.345, 9.372], [8.503, 3.047, 4.141], [3.091, 7.267, 0.496], [1.539, 0.855, 9.981], [6.825, 3.692, 6.285], [4.111, 1.062, 8.952], [6.047, 2.615, 2.288], [9.296, 7.773, 8.724], [6.537, 7.059, 8.952], [5.899, 10.235, 3.538], [1.449, 6.211, 7.264], [3.25, 9.73, 6.885], [10.691, 5.552, 10.505], [8.322, 3.768, 0.826], [4.597, 6.101, 5.875], [1.472, 8.871, 5.106], [0.416, 3.755, 8.499], [5.298, 2.65, 10.696], [1.654, 3.595, 6.04], [10.681, 0.427, 1.567], [1.526, 8.797, 9.606], [5.92, 5.215, 0.596], [0.293, 2.864, 0.619], [4.932, 6.777, 2.874], [9.738, 10.125, 10.184], [4.358, 3.526, 7.838], [2.815, 3.654, 10.182], [7.035, 9.874, 9.761], [6.75, 5.201, 3.612], [1.98, 6.21, 4.614], [8.719, 10.538, 7.645], [9.415, 1.796, 9.656], [3.883, 6.372, 8.624], [7.25, 6.439, 6.356], [8.391, 4.966, 8.772], [10.255, 5.484, 5.284], [9.841, 9.254, 3.179], [8.019, 10.009, 1.713], [4.287, 8.445, 4.673], [8.53, 0.488, 5.079], [1.906, 1.266, 7.229], [5.939, 10.354, 7.25], [0.287, 2.331, 3.648], [8.338, 6.811, 0.501], [7.492, 7.682, 3.36], [9.733, 2.525, 6.518], [0.279, 0.455, 5.296], [2.361, 9.53, 1.913], [0.502, 9.796, 7.527], [4.364, 3.7, 4.331], [5.197, 0.006, 1.021], [5.91, 8.148, 0.934], [6.909, 1.408, 8.89], [10.025, 6.079, 2.61], [1.792, 4.422, 2.104], [9.2, 8.684, 5.686], [5.627, 1.544, 5.363], [3.086, 0.515, 4.82], [6.624, 8.862, 5.451]], "Y": [[3.342, 5.261, 3.272], [10.092, 3.902, 2.576], [4.355, 8.941, 2.49], [1.874, 5.451, 9.229], [1.498, 0.544, 3.105], [5.622, 5.298, 7.577], [10.627, 7.55, 4.302], [3.593, 2.514, 5.979], [8.72, 4.731, 6.463], [7.327, 1.523, 6.789], [2.907, 7.577, 6.249], [7.551, 8.563, 7.371]]}}, "structure_relaxed_by_dft": {"cubic_cell_side_angstrom": 10.708, "positions_angstrom": {"Al": [[1.804, 10.433, 5.982], [9.763, 9.663, 1.423], [4.079, 2.753, 9.36], [6.633, 9.747, 0.725], [0.011, 1.129, 10.68], [9.73, 1.829, 4.806], [1.83, 8.488, 0.642], [8.358, 0.356, 9.314], [8.175, 6.597, 9.434], [0.678, 2.575, 7.166], [10.029, 6.628, 0.966], [6.494, 3.619, 0.815], [2.02, 3.131, 0.973], [9.861, 10.16, 6.289], [4.758, 1.651, 1.391], [1.157, 5.206, 5.744], [10.552, 8.973, 8.977], [5.591, 0.036, 8.964]], "Hf": [[2.542, 10.44, 8.721], [7.896, 9.613, 3.86], [9.635, 3.793, 9.939], [6.876, 6.421, 1.924], [4.728, 7.463, 10.034], [6.012, 7.016, 4.766], [4.963, 10.246, 5.401], [6.386, 3.294, 4.203]], "O": [[0.104, 8.182, 0.982], [3.038, 1.888, 1.768], [4.358, 9.285, 9.376], [8.464, 3.002, 4.141], [3.162, 7.315, 0.649], [1.527, 0.829, 9.944], [6.812, 3.703, 6.281], [4.106, 1.04, 8.95], [6.01, 2.635, 2.28], [9.296, 7.744, 8.677], [6.521, 7.051, 8.938], [5.892, 10.234, 3.511], [1.419, 6.185, 7.177], [3.251, 9.702, 6.873], [10.688, 5.533, 10.477], [8.269, 3.835, 0.845], [4.608, 6.15, 5.919], [1.455, 8.893, 5.056], [0.378, 3.726, 8.479], [5.255, 2.682, 10.672], [1.636, 3.571, 6.03], [10.67, 0.434, 1.554], [1.54, 8.723, 9.602], [5.87, 5.264, 0.613], [0.268, 2.865, 0.624], [5.004, 6.76, 2.891], [9.734, 10.083, 10.168], [4.326, 3.512, 7.814], [2.766, 3.626, 10.154], [7.043, 9.826, 9.729], [6.807, 5.194, 3.631], [1.996, 6.2, 4.544], [8.723, 10.517, 7.642], [9.374, 1.788, 9.675], [3.864, 6.303, 8.693], [7.268, 6.44, 6.354], [8.359, 4.951, 8.756], [10.241, 5.398, 5.16], [9.849, 9.295, 3.184], [8.02, 10.001, 1.703], [4.282, 8.443, 4.64], [8.512, 0.47, 5.095], [1.91, 1.25, 7.227], [5.917, 10.344, 7.243], [0.27, 2.311, 3.645], [8.345, 6.828, 0.456], [7.521, 7.686, 3.372], [9.695, 2.521, 6.515], [0.269, 0.47, 5.325], [2.357, 9.546, 1.92], [0.524, 9.751, 7.511], [4.369, 3.767, 4.337], [5.209, 0.019, 0.975], [5.956, 8.122, 0.956], [6.894, 1.392, 8.901], [9.888, 6.096, 2.58], [1.748, 4.437, 2.095], [9.185, 8.652, 5.673], [5.627, 1.554, 5.337], [3.081, 0.525, 4.827], [6.609, 8.866, 5.434]], "Y": [[3.364, 5.276, 3.169], [10.055, 3.919, 2.623], [4.349, 8.911, 2.461], [1.842, 5.397, 9.143], [1.438, 0.484, 3.152], [5.62, 5.282, 7.582], [10.575, 7.543, 4.272], [3.582, 2.522, 5.942], [8.718, 4.737, 6.444], [7.317, 1.535, 6.799], [2.88, 7.573, 6.189], [7.527, 8.559, 7.355]]}}, "run_times": ["melt and quench on the learned potential PET-MAD-S 1.6 (with VASP's single points, to correct its pressure), 6 runs (99 to 102 atoms): 3,064 to 4,604 s each on 4 vCPUs (Intel Xeon).", "r²SCAN+rVV10 relaxation in VASP, 6 runs (99 to 102 atoms): 276 to 887 s each on 16 vCPUs (AMD EPYC, Intel Xeon).", "r²SCAN response to a field in VASP, 4 runs (99 to 102 atoms): 790 to 992 s each on 16 vCPUs (AMD EPYC, Intel Xeon).", "r²SCAN+rVV10 force constants in VASP, 4 runs (99 to 102 atoms): 483 to 753 s each on 16 vCPUs (AMD EPYC, Intel Xeon).", "r²SCAN+rVV10 elastic constants in VASP, 6 runs (99 to 102 atoms): 701 to 1,122 s each on 16 vCPUs (AMD EPYC, Intel Xeon).", "HSE06 levels in VASP, 4 runs (99 to 102 atoms): 127 to 223 s each on 16 vCPUs (AMD EPYC, Intel Xeon).", "r²SCAN optical spectrum in VASP, 4 runs (99 to 102 atoms): 735 to 1,131 s each on 16 vCPUs (AMD EPYC)."]}